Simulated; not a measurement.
{"material": "In(101) on SnO₂(100) (rutile structure)", "family": "metal films on ceramics with which they would react", "design": {"metal": "In(101)", "substrate": "SnO2(100)"}, "interface": "In(101) on SnO₂(100) (rutile structure)", "metal_structure": "body-centred tetragonal", "model": "A clean film on a clean face, at 0 K. It is strained to a common cell with at least six of its atoms to a layer, and never to a smaller one or a multiple of that, even where the two lattices match, so it usually meets the face at many different sites. The work of adhesion is the work to part them, or twice the metal's surface energy if that is less. The contact angle follows from it by the Young–Dupré equation.", "method": "r²SCAN+rVV10 with PAW at 450 eV, in the DFT code. The learned potential PET-MAD searched for the face's reconstruction and the film's placing, and DFT relaxed the lowest that it found, with the ceramic's lower half held and the film's outer layers rigid. There is no dipole correction. Each material's crystal and surface energy, and an insulator's band edges, were calculated once beforehand, and aren't among this design's timed runs.", "check_against_measurements": {"summary": "This method failed its check. On 45 pairs that would react, changes in the work of adhesion were 1.3 J/m² from those of liquid drops, mostly read at second hand, where 0.45 was allowed and predicting none gives 0.94. Under half of the large changes had the right sign. The drops' works were divided by 0.78, for temperature. A real drop lies on the products of its reaction, while this film lies on the unreacted crystal. The angle was not scored, and the height and any barrier are unchecked.", "properties": {}}, "warnings": ["A barrier below about 1 eV may be no barrier at all, since r²SCAN's Fermi level stops near its own conduction edge, which lies up to 0.8 eV below HSE06's."], "caution": "Some of these results are doubtful; see the notes after them.", "work_of_adhesion_J_per_m2": 0.88, "work_to_part_J_per_m2": 0.88, "work_to_part_before_sides_relax_J_per_m2": 1.37, "work_to_part_by_PET_MAD_J_per_m2": 0.67, "given_back_as_sides_relax_J_per_m2": {"film": 0.19, "ceramic": 0.3}, "contact_angle_degrees": 45, "metal_surface_energy_J_per_m2": 0.52, "ceramic_surface_energy_mean_of_both_faces_J_per_m2": 1.69, "first_layer_above_highest_ceramic_atom_angstrom": 2.33, "first_layer_to_nearest_ceramic_atom": {"In–O": {"least_angstrom": 2.18, "mean_angstrom": 2.8, "film_atoms": 11, "film_atoms_near_the_least": 7, "near_means_within_angstrom": 0.35}, "In–Sn": {"least_angstrom": 2.99, "mean_angstrom": 3.85, "film_atoms": 11, "film_atoms_near_the_least": 1, "near_means_within_angstrom": 0.35}}, "in_the_top_angstrom_of_a_cell_of_the_bare_face": "1 O", "area_angstrom2": 106.2, "film_principal_strains": [0.0351, -0.0179], "angle_as_laid_between_film_shortest_in_plane_bond_and_face_shortest_repeat_degrees": 24.0, "k_mesh": [5, 2, 1], "electron_barrier_with_HSE06_edges_eV": -0.84, "ceramic_HSE06_gap_on_its_mesh_eV": 2.92, "barrier_range_over_the_middle_atoms_eV": 0.43, "barrier_definition": "The bulk's HSE06 conduction edge, lined up on the electrostatic potential at the slab's middle atoms, less the slab's r²SCAN+rVV10 Fermi level. The range is the span of those atoms' line-ups. That span is between single sites of a thin, relaxed slab, and isn't the mean's error. In 173 test designs the innermost atoms alone moved the mean by at most about 0.25 eV.", "bulk_HSE06_and_r2SCAN_edges_seconds_on_16_CPUs": 33, "structure_relaxed_by_PET_MAD": {"cell_angstrom": [[-4.746, 3.197, 0.0], [-9.492, -15.987, 0.0], [0.0, 0.0, 31.064]], "elements": ["O", "O", "O", "O", "O", "O", "O", "Sn", "Sn", "Sn", "Sn", "Sn", "Sn", "Sn", "O", "O", "O", "O", "O", "O", "O", "O", "O", "O", "O", "O", "O", "O", "Sn", "Sn", "Sn", "Sn", "Sn", "Sn", "Sn", "O", "O", "O", "O", "O", "O", "O", "O", "O", "O", "O", "O", "O", "O", "Sn", "Sn", "Sn", "Sn", "Sn", "Sn", "Sn", "O", "O", "O", "O", "O", "O", "O", "O", "O", "O", "O", "O", "O", "O", "Sn", "Sn", "Sn", "Sn", "Sn", "Sn", "Sn", "O", "O", "O", "O", "O", "O", "O", "In", "In", "In", "In", "In", "In", "In", "In", "In", "In", "In", "In", "In", "In", "In", "In", "In", "In", "In", "In", "In", "In", "In", "In", "In", "In", "In", "In", "In", "In", "In", "In", "In", "In", "In", "In", "In", "In", "In", "In", "In", "In", "In", "In"], "positions_angstrom": [[-8.82, -14.388, 5.5], [-8.82, -11.191, 5.5], [-8.82, -4.796, 5.5], [-8.82, -7.993, 5.5], [-4.074, -4.796, 5.5], [-4.074, 1.599, 5.5], [-4.074, -1.598, 5.5], [-9.429, -12.789, 6.531], [-9.429, -9.592, 6.531], [-4.683, -6.394, 6.531], [-9.429, -6.394, 6.531], [-4.683, -3.197, 6.531], [-14.175, -12.789, 6.531], [-4.683, 0.0, 6.531], [-10.537, -11.191, 7.392], [-10.537, -7.993, 7.392], [-5.791, -4.796, 7.392], [-5.791, -7.993, 7.392], [-5.791, -1.598, 7.392], [-10.537, -14.388, 7.392], [-1.045, -1.598, 7.392], [-12.835, -12.79, 8.046], [-8.089, -12.79, 8.046], [-8.089, -6.395, 8.046], [-8.089, -9.592, 8.046], [-8.089, -3.197, 8.046], [-3.343, 0.0, 8.046], [-3.343, -3.197, 8.046], [-11.866, -11.191, 8.936], [-7.12, -11.191, 8.936], [-7.12, -4.796, 8.936], [-7.12, -7.994, 8.936], [-7.12, -1.599, 8.936], [-2.374, 1.599, 8.936], [-2.374, -1.599, 8.936], [-10.943, -12.79, 9.857], [-10.943, -9.592, 9.857], [-6.197, -6.395, 9.857], [-6.197, -9.592, 9.857], [-6.197, -3.197, 9.857], [-1.451, -0.0, 9.857], [-6.197, -0.0, 9.857], [-8.526, -14.394, 10.47], [-8.531, -11.204, 10.468], [-8.536, -4.758, 10.477], [-8.538, -8.014, 10.444], [-3.813, -4.776, 10.483], [-3.769, 1.604, 10.472], [-3.78, -1.616, 10.478], [-9.505, -12.796, 11.281], [-9.497, -9.6, 11.285], [-4.78, -6.361, 11.378], [-9.444, -6.393, 11.296], [-4.821, -3.215, 11.352], [-0.019, -0.003, 11.282], [-4.749, -0.005, 11.264], [-10.441, -11.209, 12.26], [-10.444, -8.025, 12.232], [-5.779, -4.784, 12.365], [-5.641, -8.04, 12.278], [-5.702, -1.54, 12.222], [-10.45, -14.383, 12.244], [-0.946, -1.588, 12.241], [-12.95, -12.793, 12.886], [-8.205, -12.828, 12.895], [-8.134, -6.516, 12.887], [-8.18, -9.654, 12.883], [-8.163, -3.079, 12.939], [-3.462, 0.035, 12.909], [-3.432, -3.133, 12.893], [-11.861, -11.22, 13.667], [-7.1, -11.254, 13.648], [-7.226, -4.793, 13.968], [-7.078, -8.081, 13.667], [-7.091, -1.514, 13.664], [-11.856, -14.375, 13.667], [-2.365, -1.541, 13.656], [-11.361, -12.801, 14.882], [-11.297, -9.655, 14.84], [-6.415, -6.756, 14.965], [-6.54, -9.74, 14.839], [-6.19, -2.873, 14.798], [-1.732, 0.048, 14.805], [-6.568, 0.132, 14.867], [-6.55, 0.323, 17.128], [-8.81, -1.844, 17.732], [-11.394, -3.786, 17.157], [-13.562, -7.902, 17.922], [-16.536, -9.699, 17.194], [-17.95, -13.33, 17.832], [-10.534, 0.444, 16.917], [-13.191, -1.454, 16.695], [-10.712, -6.747, 17.051], [-11.348, -9.768, 17.126], [-15.045, -12.482, 16.982], [-7.486, -1.545, 20.344], [-9.82, -4.111, 20.24], [-11.944, -6.624, 20.248], [-14.15, -9.588, 20.279], [-16.256, -12.074, 20.188], [-9.043, 1.159, 20.336], [-11.279, -1.331, 19.917], [-13.375, -3.832, 19.777], [-15.388, -6.414, 20.29], [-12.722, -12.335, 20.165], [-14.876, -14.857, 20.176], [-5.844, -0.786, 22.865], [-8.001, -3.402, 22.865], [-10.158, -6.019, 22.865], [-12.316, -8.635, 22.865], [-14.473, -11.251, 22.865], [-16.63, -13.867, 22.865], [-9.295, -0.496, 22.865], [-11.453, -3.112, 22.865], [-13.61, -5.728, 22.865], [-15.767, -8.344, 22.865], [-17.924, -10.96, 22.865], [-7.607, 0.204, 25.564], [-9.765, -2.412, 25.564], [-11.922, -5.028, 25.564], [-14.079, -7.644, 25.564], [-16.236, -10.26, 25.564], [-18.394, -12.876, 25.564], [-11.059, 0.495, 25.564], [-8.47, -5.319, 25.564], [-10.628, -7.935, 25.564], [-12.785, -10.551, 25.564], [-14.942, -13.167, 25.564]]}, "structure_relaxed_by_DFT": {"cell_angstrom": [[-4.746, 3.197, 0.0], [-9.492, -15.987, 0.0], [0.0, 0.0, 31.064]], "elements": ["O", "O", "O", "O", "O", "O", "O", "Sn", "Sn", "Sn", "Sn", "Sn", "Sn", "Sn", "O", "O", "O", "O", "O", "O", "O", "O", "O", "O", "O", "O", "O", "O", "Sn", "Sn", "Sn", "Sn", "Sn", "Sn", "Sn", "O", "O", "O", "O", "O", "O", "O", "O", "O", "O", "O", "O", "O", "O", "Sn", "Sn", "Sn", "Sn", "Sn", "Sn", "Sn", "O", "O", "O", "O", "O", "O", "O", "O", "O", "O", "O", "O", "O", "O", "Sn", "Sn", "Sn", "Sn", "Sn", "Sn", "Sn", "O", "O", "O", "O", "O", "O", "O", "In", "In", "In", "In", "In", "In", "In", "In", "In", "In", "In", "In", "In", "In", "In", "In", "In", "In", "In", "In", "In", "In", "In", "In", "In", "In", "In", "In", "In", "In", "In", "In", "In", "In", "In", "In", "In", "In", "In", "In", "In", "In", "In", "In"], "positions_angstrom": [[-8.82, -14.388, 5.5], [-8.82, -11.191, 5.5], [-8.82, -4.796, 5.5], [-8.82, -7.993, 5.5], [-4.074, -4.796, 5.5], [-4.074, 1.599, 5.5], [-4.074, -1.598, 5.5], [-9.429, -12.789, 6.531], [-9.429, -9.592, 6.531], [-4.683, -6.394, 6.531], [-9.429, -6.394, 6.531], [-4.683, -3.197, 6.531], [-14.175, -12.789, 6.531], [-4.683, 0.0, 6.531], [-10.537, -11.191, 7.392], [-10.537, -7.993, 7.392], [-5.791, -4.796, 7.392], [-5.791, -7.993, 7.392], [-5.791, -1.598, 7.392], [-10.537, -14.388, 7.392], [-1.045, -1.598, 7.392], [-12.835, -12.79, 8.046], [-8.089, -12.79, 8.046], [-8.089, -6.395, 8.046], [-8.089, -9.592, 8.046], [-8.089, -3.197, 8.046], [-3.343, 0.0, 8.046], [-3.343, -3.197, 8.046], [-11.866, -11.191, 8.936], [-7.12, -11.191, 8.936], [-7.12, -4.796, 8.936], [-7.12, -7.994, 8.936], [-7.12, -1.599, 8.936], [-2.374, 1.599, 8.936], [-2.374, -1.599, 8.936], [-10.943, -12.79, 9.857], [-10.943, -9.592, 9.857], [-6.197, -6.395, 9.857], [-6.197, -9.592, 9.857], [-6.197, -3.197, 9.857], [-1.451, 0.0, 9.857], [-6.197, 0.0, 9.857], [-8.542, -14.387, 10.434], [-8.548, -11.195, 10.433], [-8.546, -4.768, 10.44], [-8.55, -8.009, 10.416], [-3.826, -4.783, 10.442], [-3.79, 1.603, 10.43], [-3.797, -1.618, 10.44], [-9.505, -12.789, 11.301], [-9.503, -9.593, 11.301], [-4.769, -6.365, 11.37], [-9.449, -6.394, 11.303], [-4.807, -3.216, 11.355], [-0.009, 0.0, 11.303], [-4.739, -0.004, 11.28], [-10.466, -11.192, 12.236], [-10.463, -7.998, 12.216], [-5.772, -4.795, 12.338], [-5.667, -8.028, 12.236], [-5.716, -1.554, 12.2], [-10.465, -14.384, 12.225], [-0.961, -1.599, 12.217], [-12.934, -12.797, 12.888], [-8.202, -12.798, 12.9], [-8.137, -6.478, 12.886], [-8.181, -9.612, 12.878], [-8.146, -3.116, 12.911], [-3.45, 0.016, 12.908], [-3.419, -3.159, 12.877], [-11.855, -11.205, 13.693], [-7.104, -11.214, 13.664], [-7.185, -4.795, 13.947], [-7.065, -8.041, 13.662], [-7.08, -1.546, 13.663], [-11.838, -14.386, 13.694], [-2.346, -1.564, 13.67], [-11.247, -12.797, 14.846], [-11.213, -9.601, 14.806], [-6.316, -6.635, 14.854], [-6.502, -9.663, 14.818], [-6.161, -2.964, 14.737], [-1.649, 0.016, 14.782], [-6.506, 0.076, 14.831], [-6.455, 0.319, 17.082], [-8.768, -1.786, 17.644], [-11.362, -3.671, 17.083], [-13.472, -7.838, 17.796], [-16.279, -9.646, 17.149], [-17.818, -13.25, 17.747], [-10.485, 0.473, 16.867], [-13.188, -1.38, 16.654], [-10.597, -6.705, 17.007], [-11.232, -9.699, 17.05], [-14.856, -12.505, 16.897], [-7.373, -1.521, 20.218], [-9.665, -4.108, 20.101], [-11.831, -6.565, 20.118], [-14.158, -9.484, 20.168], [-16.187, -11.976, 20.082], [-8.98, 1.152, 20.209], [-11.144, -1.328, 19.989], [-13.264, -3.821, 19.796], [-15.381, -6.375, 20.19], [-12.729, -12.247, 20.053], [-14.851, -14.81, 20.068], [-5.873, -0.828, 22.777], [-8.03, -3.444, 22.777], [-10.187, -6.06, 22.777], [-12.345, -8.676, 22.777], [-14.502, -11.293, 22.777], [-16.659, -13.909, 22.777], [-9.324, -0.538, 22.777], [-11.482, -3.154, 22.777], [-13.639, -5.77, 22.777], [-15.796, -8.386, 22.777], [-17.954, -11.002, 22.777], [-7.636, 0.162, 25.476], [-9.794, -2.454, 25.476], [-11.951, -5.07, 25.476], [-14.108, -7.686, 25.476], [-16.266, -10.302, 25.476], [-18.423, -12.918, 25.476], [-11.088, 0.453, 25.476], [-8.499, -5.361, 25.476], [-10.657, -7.977, 25.476], [-12.814, -10.593, 25.476], [-14.971, -13.209, 25.476]]}, "notes_on_the_results": {"known_limit": "The size of a negative barrier is unsure. Such a value says only that this method finds no barrier, with r²SCAN+rVV10's Fermi level above even HSE06's bulk conduction edge. Electrons can then enter the ceramic and bend its bands over 1 to 3 nm, so the value depends on the depth at which it's read, which here is the middle of a thin slab. On TiO₂ and titanates, and less so on NaTaO₃ and WO₃, a negative value may come more from the line-up than from bending, as it depends on which atoms place the edge. Which atoms place the edge correctly wasn't established.", "warnings": ["The first layer's atoms have moved sideways against one another by 0.7 Å in rms, so that layer has turned or rearranged under the rest of the film, and the results are for that structure. In PET-MAD this placing takes 0.67 J/m² to part, against a median of 0.63 for all 16.", "By PET-MAD's energies of known phases, these two would react, by 0.15 eV an atom. This is their contact before any new phase has grown."]}, "run_times": ["search of a film's placings with PET-MAD (128 atoms): 96 s on 16 vCPUs (Intel Xeon).", "r²SCAN+rVV10 relaxation of a slab, 5 runs (44 to 128 atoms): 39 to 1,098 s each on 16 vCPUs (AMD EPYC, Intel Xeon).", "r²SCAN+rVV10 levels of a slab (128 atoms): 188 s on 16 vCPUs (Intel Xeon)."]}